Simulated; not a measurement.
{"formula": "Sr2Au7Sn", "space_group": "P-4m2", "property": "orbital make-up of the electronic states", "method": {"name": "r²SCAN, with Löwdin's projections of the states", "program": "our DFT code", "known_error": "In our tests on 61 crystals, our DFT code and VASP agreed within 0.05 eV on a centre and 1 point on a share nine times in ten, but another choice of orbitals often changes a share by 10 to 60% of itself, and typically moves a centre by 0.1 eV, or by 0.3 for an early metal's d and 0.7 for a metal's p."}, "notes": ["Our DFT code projects the states on free atoms' orbitals, made orthogonal by Löwdin's method, and our own script averages over energy, so counts and shares are approximate.", "A shell's centre is the mean energy of the middle 80% of its filled states, over all its element's atoms, and its marks are the means around their 10% and 90% points. Its count includes its share of the bonds, so a formally empty shell has one too.", "Energies are from the Fermi level, and states are counted down to −12 eV, or −17 for Sn 5s and Sn 5p. A shell may have gaps between its marks, so its centre is a mean and needn't be a level. Weight in a distant band can pull a mark far out, and the centre too.", "Densities of states are of both spins, and are converged to about 5%, except beside narrow peaks and in dips. Those at the Fermi level are averaged over about 0.1 eV, so beside a steep edge they take in its tail.", "The empty d shell of Sr is projected on for the shares, and not for the counts.", "The d shell of Sr is wide enough to take in part of the neighbours' states, so its weight at the Fermi level can be too high.", "These states are calculated without spin–orbit coupling, which would split Au 5d and Sn 5p."], "caution": "Some of these results are doubtful; see the notes after them.", "values": {"filled_shells": {"Au 5d": {"electrons_per_atom": 9.8, "centre_eV": -4.42, "lower_mark_eV": -5.9, "upper_mark_eV": -2.7}, "Sn 5s": {"electrons_per_atom": 1.7, "centre_eV": -7.18, "lower_mark_eV": -9.5, "upper_mark_eV": -1.8}, "Sn 5p": {"electrons_per_atom": 3.0, "centre_eV": -3.3, "lower_mark_eV": -6.4, "upper_mark_eV": -0.4}}, "states_at_the_fermi_level_per_eV_per_atom": 0.28, "mean_states_per_eV_per_atom_in_ranges_from_the_fermi_level": {"−1.5 to 0 eV": 0.3, "−0.3 to 0 eV": 0.31, "0 to 0.3 eV": 0.32, "0 to 1.5 eV": 0.38}, "shares_at_the_fermi_level_percent": {"Sn 5p": 19, "Sr 4d": 18, "Au 5d": 17, "Sn 5s": 2, "the rest": 44}, "states_at_the_fermi_level_per_eV_per_atom_of_its_element": {"Sr 4d": 0.25, "Au 5d": 0.07, "Sn 5s": 0.049, "Sn 5p": 0.53}}, "structure": {"cell": {"a": 4.266, "c": 12.723}, "sites": [["Sr", "2g", 0, 0.5, 0.237], ["Au", "1a", 0, 0, 0], ["Au", "1b", 0.5, 0.5, 0], ["Au", "1c", 0.5, 0.5, 0.5], ["Au", "2g", 0, 0.5, 0.6483], ["Au", "2g", 0, 0.5, 0.8575], ["Sn", "1d", 0, 0, 0.5]], "relaxed_in": "r²SCAN", "starting_structure": "a calculated one from the Alexandria database"}, "ground_state": {"method": "r²SCAN", "program": "our DFT code", "energy_above_hull_meV_per_atom": 40, "magnetic_order": "none"}, "notes_on_the_results": {"notes": ["Within 1.5 eV of the Fermi level the density of states, per eV and atom and averaged over about 0.1 eV, is highest (0.42) at −0.45 eV. Within 1.5 eV of the Fermi level it is lowest (0.22) at −1.30 eV.", "The rest of the states lies in shells that aren't named, such as most elements' outer s, or in no orbital, as between the atoms. At the Fermi level it is so large that the named shells are a poor description. Most metals' empty p shells aren't projected on, so their neighbours' counts and shares take in part of that weight."]}, "run_times": {"this_property": ["Our DFT code, r²SCAN single point with density of states, 2 runs (10 atoms, 192 k-points, 1,536-point k-mesh for the density of states): 46 to 47 s each on 16 vCPUs.", "Of these, the runs added for the analysis of the shells (methods run: r²SCAN) used 12 vCPU-minutes.", "Of these, the runs added for the analysis of the Fermi level (methods run: r²SCAN) used 13 vCPU-minutes.", "A calculation may also rest on runs that weren't added for it."]}}